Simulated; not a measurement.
{"formula": "CuNiSbS4", "space_group": "Imma", "property": "altermagnetism and spin splitting", "method": {"name": "r²SCAN", "program": "dft", "known_error": "Its classing of a given order agreed with a second analysis for all 137 antiferromagnets in our tests, so it is as sure as the calculated order and structure."}, "notes": ["The values leave out spin–orbit coupling.", "The remaining notes are on the crystal's structure and ground state.", "r²SCAN can choose the wrong magnetic order, or give one to a crystal that really has none."], "caution": "The crystal's structure or ground state is in some doubt; see the notes after the results.", "values": {"is_altermagnet": false, "largest_spin_moment_within_a_sphere_μB": 1.35, "best_other_order_less_best_altermagnet_meV_per_magnetic_atom": -31}, "structure": {"cell": {"a": 7.115, "b": 7.276, "c": 10.009}, "sites": [["Cu", "4e", 0, 0.25, 0.6464], ["Ni", "4c", 0.25, 0.25, 0.25], ["Sb", "4a", 0, 0, 0], ["S", "8h", 0, 0.0248, 0.2478], ["S", "8i", 0.2456, 0.25, 0.4927]], "relaxed_in": "r²SCAN", "starting_structure": "a calculated one from the Alexandria database"}, "ground_state": {"method": "r²SCAN", "program": "dft", "energy_above_hull_meV_per_atom": 25, "magnetic_order": "antiferromagnetic"}, "notes_on_the_results": {"notes": ["In the calculated order, spins are opposed in all of the Ni–Ni pairs at 3.56 Å. The real crystal's pattern can be another.", "It isn't an altermagnet, since a translation takes one spin's atoms to the other's, which makes the two spins' bands the same at every k-point. Of the orders that were searched, the best altermagnet lies 31 meV per Ni higher. That compares the best order of each sort on the structure and k-points of the search's rougher runs, and so leaves out what each gains by relaxing.", "The remaining notes are on the crystal's structure and ground state.", "The ground state's band edges weren't searched for again with spin–orbit coupling, so its gap with that may be too wide.", "Calculated moments can open a gap as narrow as this crystal's in one that is really a metal, as r²SCAN's do in TaSe₂, though a real gap may also be wider."]}}